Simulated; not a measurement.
{"material": "Cmcm NiB(111) on P6₃/mmc Zr(10-11)", "family": "joints between two conductors", "design": {"substrate": "Zr", "film": "NiB", "fit": 1}, "method": "One abrupt interface between two stoichiometric slabs in vacuum, at 0 K, with the film strained to the substrate. Indices are on the axes of each space group's standard setting. Each crystal was relaxed beforehand in r²SCAN+rVV10 in VASP. The learned potential PET-MAD ranked its faces and endings, and with D3 chose the arrangement, and but for magnetic metals and some other magnets set the film's thinning and inner displacements and each slab's far face, which DFT holds as they are. r²SCAN+rVV10 in our DFT code (PAW, 480 eV, dipole correction) relaxed up to 6 Å on each side of the interface, and the same atoms of each slab alone, for up to three pairs of endings. The values are those of the pair with the highest work of separation less the cost of its two cuts, which is the potential's less what the bare slabs gain in DFT.", "check_against_measurements": {"summary": "The works were compared with published values for 30 pairs. The 6 pairs of solid elements, whose values rest on estimated surface energies, were 0.27 J/m² off (root mean square), but the 24 of a metal on a carbide, nitride or boride, mostly measured as liquid drops and then raised by 28% (the median by which the solid metals' calculated surface energies exceed their liquids' measured surface tensions), were 1.3 J/m² too high on average, and their differences hardly beat predicting none (1.15 against 1.26 J/m²). The work functions of 41 faces, nearly all of elements, were 0.31 eV off, and 0.11 eV too low on average. Works between other compounds, and the distance, are unchecked. About a fifth of the library was added after this comparison: most of its magnets, ordered alloys and semimetals, every crystal of over 24 atoms, and those with Pr, Nd or a noble gas.", "properties": {"work of separation": {"bar": "missed, with an error in a change of 1.18 J/m², against a bar of 0.45 and 1.44 for predicting no change", "least_change_taken_as_resolved": "1.45 J/m²"}, "contact potential": {"bar": "missed, with an error in a change of 0.41 eV, against a bar of 0.30 and 0.82 for predicting no change", "least_change_taken_as_resolved": "0.45 eV"}}}, "warnings": ["Nothing tests how far the two crystals would react in time, or whether this interface could be grown. Other faces, endings or oxygen contents can give very different values."], "caution": "Some of these results are doubtful; see the notes after them.", "substrate": {"formula": "Zr", "space_group": "P6_3/mmc", "lattice_lengths_A": [3.236, 3.236, 5.14], "face": "(10-11)", "cells_in_the_ending": 1, "outer_planes_before_relaxing": "Zr, Zr at 0.4 Å, Zr at 2.5 Å, Zr at 2.9 Å", "bare_work_function_eV": 3.85}, "film": {"formula": "NiB", "space_group": "Cmcm", "lattice_lengths_A": [2.908, 7.304, 2.959], "face": "(111)", "cells_in_the_ending": 1, "outer_planes_before_relaxing": "NiB, NiB at 0.6 Å, NiB at 2.1 Å, NiB at 2.6 Å", "on_the_relaxed_bare_face": "each element's outermost atom lies at a depth of 0.0 Å for B and 0.2 Å for Ni", "note": "The lattice lengths are the unstrained crystal's, and the bare levels the strained film's.", "bare_work_function_eV": 5.34}, "fit": "6 cells of NiB(111) on 5 of Zr(10-11), with [11-2] along [4-51-3], in 94.7 Å² and 194 atoms; the film is strained by +1.6% and −1.3% in the plane and +0.1% along its normal", "values": {"work_of_separation_J_per_m2": 4.37, "shortest_distance_across_A": 2.35, "contact_potential_eV": 1.49}, "standard_errors": {}, "definitions": {"work_of_separation_J_per_m2": "The energy to part the interface into two relaxed slabs, with the film still strained.", "shortest_distance_across_A": "The shortest distance between an atom of the substrate and one of the film.", "contact_potential_eV": "The film's work function less the substrate's, on the bare faces that join."}, "search": ["the learned potential PET-MAD, with D3's dispersion, relaxed 32 placings, and has a work of separation of 4.41 J/m² for this one", "Zr ends, before relaxing and in one cell of its face, in Zr, Zr at 0.4 Å, Zr at 2.5 Å, Zr at 2.9 Å", "NiB ends, before relaxing and in one cell of its face, in NiB, NiB at 0.6 Å, NiB at 2.1 Å, NiB at 2.6 Å"], "other_endings": [], "bonding": "shortest distance across 2.35 Å (B–Zr, the film's atom first); contacts within 1.17 times their covalent radii and 0.7 Å of both atoms' shortest: B–Zr 26.4 per nm² at 2.35–2.91 Å, Ni–Zr 24.3 per nm² at 2.45–3.19 Å", "structure": {"cell_A": [[-8.091, -5.855, 0.0], [8.091, -5.855, 0.0], [0.0, 0.0, 35.84]], "symbols": "Zr Zr Zr Zr Zr Zr Zr Zr Zr Zr Zr Zr Zr Zr Zr Zr Zr Zr Zr Zr Zr Zr Zr Zr Zr Zr Zr Zr Zr Zr Zr Zr Zr Zr Zr Zr Zr Zr Zr Zr Zr Zr Zr Zr Zr Zr Zr Zr Zr Zr B Ni Ni B B Ni Ni B B Ni Ni B B Ni Ni B B Ni Ni B B Ni Ni B B Ni Ni B B Ni Ni B B Ni Ni B B Ni Ni B B Ni Ni B B Ni Ni B B Ni Ni B B Ni Ni B B Ni Ni B B Ni Ni B B Ni Ni B B Ni Ni B B Ni Ni B B Ni Ni B B Ni Ni B B Ni Ni B B Ni Ni B B Ni Ni B B Ni Ni B B Ni Ni B B Ni Ni B B Ni Ni B B Ni Ni B B Ni Ni B B Ni Ni B B Ni Ni B B Ni Ni B B Ni Ni B B Ni Ni B B Ni Ni B", "substrate_atoms": 50, "positions_from_the_learned_potential_A": [[-4.86, -4.57, 6.67], [3.23, -7.2, 7.06], [-3.23, -3.33, 8.94], [4.85, -6.02, 9.43], [3.24, -7.86, 11.47], [-3.24, -4.71, 11.88], [4.85, -6.47, 14.1], [3.21, -9.27, 14.3], [-3.17, -5.17, 16.38], [4.79, -8.03, 16.81], [-1.62, -4.57, 6.67], [-1.63, -1.34, 7.06], [0.01, -3.33, 8.94], [-0.0, -0.17, 9.43], [-1.62, -2.0, 11.47], [-0.0, -4.71, 11.88], [-0.02, -0.58, 13.95], [-1.62, -3.38, 14.22], [0.01, -5.12, 16.32], [-0.02, -2.13, 16.5], [1.61, -4.57, 6.67], [1.61, -1.34, 7.06], [3.24, -3.33, 8.94], [-4.86, -6.02, 9.43], [1.62, -2.0, 11.47], [3.24, -4.71, 11.88], [-4.87, -6.52, 13.91], [1.69, -3.4, 14.28], [3.19, -4.98, 16.78], [-4.8, -7.72, 16.66], [-0.01, -10.43, 6.67], [-0.01, -7.2, 7.06], [1.63, -9.19, 8.94], [1.62, -6.02, 9.43], [0.0, -7.86, 11.47], [-6.47, -4.71, 11.88], [1.67, -6.51, 13.96], [-0.0, -9.23, 14.37], [-6.48, -5.2, 16.56], [1.69, -7.87, 16.78], [4.85, -4.57, 6.67], [-3.25, -7.2, 7.06], [-1.61, -9.19, 8.94], [-1.62, -6.02, 9.43], [-3.24, -7.86, 11.47], [6.47, -4.71, 11.88], [-1.64, -6.55, 13.93], [-3.19, -9.27, 14.4], [6.41, -5.2, 16.77], [-1.5, -7.79, 16.79], [-2.65, -8.2, 29.17], [-0.57, -0.42, 28.99], [5.92, -4.35, 28.68], [4.06, -3.34, 28.72], [-0.84, -9.28, 27.29], [-2.74, -8.27, 27.05], [-0.31, -11.22, 26.66], [5.9, -4.38, 26.54], [-3.05, -9.32, 25.26], [-0.89, -9.28, 25.12], [5.57, -5.43, 24.7], [-0.36, -11.25, 24.54], [-1.23, -10.35, 23.27], [-3.12, -9.34, 23.11], [-0.71, -8.41, 22.72], [5.51, -5.46, 22.57], [4.63, -4.54, 21.33], [-1.27, -10.38, 21.19], [-2.94, -8.44, 20.74], [-0.78, -8.42, 20.61], [6.47, -5.55, 19.27], [4.61, -4.58, 19.26], [-1.03, -9.49, 18.9], [-3.03, -8.61, 18.49], [1.39, -9.18, 29.17], [-4.61, -7.25, 28.99], [-6.22, -5.32, 28.68], [0.02, -10.18, 28.72], [-4.88, -4.41, 27.29], [1.31, -9.24, 27.05], [-4.36, -6.34, 26.66], [-6.23, -5.35, 26.54], [0.99, -10.3, 25.26], [-4.93, -4.41, 25.12], [-6.57, -6.4, 24.7], [-4.41, -6.37, 24.54], [-5.28, -5.47, 23.27], [0.93, -10.32, 23.11], [-4.76, -3.54, 22.72], [-6.62, -6.44, 22.53], [-7.49, -5.55, 21.25], [-5.33, -5.49, 21.12], [1.13, -9.44, 20.72], [-4.82, -3.55, 20.57], [-5.57, -6.47, 19.03], [-7.57, -5.57, 19.11], [-4.96, -4.52, 18.7], [1.02, -9.49, 18.54], [1.39, -5.27, 29.17], [-4.61, -3.34, 28.99], [1.87, -7.27, 28.68], [0.02, -6.27, 28.72], [3.21, -6.36, 27.29], [1.31, -5.34, 27.05], [3.73, -8.29, 26.66], [1.86, -7.3, 26.54], [0.99, -6.39, 25.26], [3.16, -6.36, 25.12], [1.52, -8.36, 24.7], [3.69, -8.32, 24.54], [2.81, -7.42, 23.27], [0.93, -6.41, 23.11], [3.33, -5.48, 22.73], [1.45, -8.39, 22.56], [0.59, -7.47, 21.29], [2.75, -7.45, 21.2], [1.11, -5.51, 20.68], [3.27, -5.5, 20.61], [2.4, -8.51, 19.19], [0.46, -7.47, 19.18], [3.05, -6.63, 18.91], [1.22, -5.69, 18.39], [5.44, -6.25, 29.17], [-0.57, -4.32, 28.99], [-2.17, -2.4, 28.68], [4.06, -7.25, 28.72], [-0.84, -1.48, 27.29], [5.35, -6.32, 27.05], [-0.31, -3.41, 26.66], [-2.19, -2.42, 26.54], [5.04, -7.37, 25.26], [-0.89, -1.48, 25.12], [-2.52, -3.48, 24.7], [-0.36, -3.45, 24.54], [-1.23, -2.54, 23.27], [4.97, -7.39, 23.11], [-0.69, -0.6, 22.72], [-2.57, -3.52, 22.57], [-3.44, -2.61, 21.35], [-1.25, -2.58, 21.17], [5.2, -6.5, 20.78], [-0.75, -0.66, 20.54], [-1.51, -3.62, 17.91], [-3.46, -2.6, 19.37], [-1.2, -1.64, 18.77], [5.08, -6.43, 18.53], [1.39, -1.37, 29.17], [3.48, -5.3, 28.99], [1.87, -3.37, 28.68], [0.02, -2.37, 28.72], [3.21, -2.45, 27.29], [1.31, -1.44, 27.05], [3.73, -4.39, 26.66], [1.86, -3.4, 26.54], [0.99, -2.49, 25.26], [3.16, -2.45, 25.12], [1.52, -4.45, 24.7], [3.69, -4.42, 24.54], [2.81, -3.52, 23.27], [0.93, -2.51, 23.11], [-4.75, -7.42, 22.7], [1.43, -4.48, 22.53], [0.58, -3.56, 21.18], [2.74, -3.56, 21.21], [1.16, -1.64, 20.64], [-4.79, -7.4, 20.52], [2.42, -4.65, 19.22], [0.52, -3.66, 18.93], [2.99, -2.74, 18.96], [1.26, -1.57, 18.39], [-2.65, -4.3, 29.17], [-0.57, -8.22, 28.99], [-2.17, -6.3, 28.68], [-4.03, -5.3, 28.72], [-0.84, -5.38, 27.29], [-2.74, -4.36, 27.05], [-0.31, -7.31, 26.66], [-2.19, -6.33, 26.54], [-3.05, -5.42, 25.26], [-0.89, -5.38, 25.12], [-2.52, -7.38, 24.7], [-0.36, -7.35, 24.54], [-1.23, -6.44, 23.27], [-3.12, -5.44, 23.11], [-0.69, -4.51, 22.69], [-2.58, -7.39, 22.54], [-3.44, -6.48, 21.25], [-1.27, -6.46, 21.13], [-2.86, -4.57, 20.74], [-0.77, -4.5, 20.46], [-1.67, -7.55, 19.25], [-3.46, -6.53, 19.02], [-1.16, -5.55, 18.76], [-2.9, -4.43, 18.67]], "relaxed_positions_A": [[-4.86, -4.57, 6.67], [3.23, -7.2, 7.06], [-3.23, -3.33, 8.94], [4.85, -6.02, 9.43], [3.24, -7.86, 11.47], [-3.24, -4.71, 11.88], [4.87, -6.47, 14.07], [3.22, -9.23, 14.29], [-3.17, -5.2, 16.41], [4.78, -8.08, 16.84], [-1.62, -4.57, 6.67], [-1.63, -1.34, 7.06], [0.01, -3.33, 8.94], [-0.0, -0.17, 9.43], [-1.62, -2.0, 11.47], [0.0, -4.71, 11.88], [-0.01, -0.56, 13.93], [-1.61, -3.37, 14.21], [0.03, -5.09, 16.33], [-0.05, -2.11, 16.5], [1.61, -4.57, 6.67], [1.61, -1.34, 7.06], [3.24, -3.33, 8.94], [-4.86, -6.02, 9.43], [1.62, -2.0, 11.47], [3.24, -4.71, 11.88], [-4.86, -6.53, 13.92], [1.67, -3.38, 14.27], [3.22, -5.02, 16.82], [-4.86, -7.8, 16.69], [-0.01, -10.43, 6.67], [-0.01, -7.2, 7.06], [1.63, -9.19, 8.94], [1.62, -6.02, 9.43], [0.0, -7.86, 11.47], [-6.47, -4.71, 11.88], [1.68, -6.5, 13.96], [0.02, -9.21, 14.35], [-6.45, -5.21, 16.6], [1.66, -7.88, 16.8], [4.85, -4.57, 6.67], [-3.25, -7.2, 7.06], [-1.61, -9.19, 8.94], [-1.62, -6.02, 9.43], [-3.24, -7.86, 11.47], [6.47, -4.71, 11.88], [-1.62, -6.56, 13.92], [-3.21, -9.26, 14.35], [6.45, -5.19, 16.81], [-1.54, -7.78, 16.8], [-2.69, -8.18, 29.21], [-0.6, -0.4, 29.04], [5.88, -4.33, 28.73], [4.03, -3.32, 28.76], [-0.87, -9.26, 27.34], [-2.77, -8.25, 27.1], [-0.35, -11.2, 26.7], [5.87, -4.35, 26.59], [-3.09, -9.3, 25.3], [-0.92, -9.26, 25.17], [5.53, -5.41, 24.75], [-0.39, -11.23, 24.59], [-1.27, -10.33, 23.32], [-3.15, -9.32, 23.16], [-0.75, -8.39, 22.75], [5.48, -5.44, 22.61], [4.61, -4.53, 21.35], [-1.3, -10.35, 21.22], [-2.97, -8.43, 20.76], [-0.81, -8.38, 20.63], [6.46, -5.55, 19.3], [4.61, -4.55, 19.24], [-1.04, -9.48, 18.93], [-3.03, -8.56, 18.56], [1.36, -9.16, 29.21], [-4.65, -7.23, 29.04], [-6.25, -5.3, 28.73], [-0.01, -10.15, 28.76], [-4.92, -4.38, 27.34], [1.27, -9.22, 27.1], [-4.39, -6.32, 26.7], [-6.27, -5.33, 26.59], [0.96, -10.27, 25.3], [-4.96, -4.38, 25.17], [-6.6, -6.38, 24.75], [-4.44, -6.35, 24.59], [-5.31, -5.45, 23.32], [0.9, -10.29, 23.16], [-4.8, -3.53, 22.76], [-6.65, -6.42, 22.56], [-7.52, -5.54, 21.29], [-5.36, -5.46, 21.15], [1.08, -9.43, 20.73], [-4.85, -3.52, 20.61], [-5.58, -6.48, 19.07], [-7.56, -5.55, 19.12], [-4.96, -4.51, 18.75], [1.03, -9.48, 18.55], [1.36, -5.25, 29.21], [-4.65, -3.32, 29.04], [1.84, -7.25, 28.73], [-0.01, -6.25, 28.76], [3.18, -6.34, 27.34], [1.27, -5.32, 27.1], [3.7, -8.27, 26.7], [1.82, -7.28, 26.59], [0.96, -6.37, 25.3], [3.13, -6.34, 25.17], [1.49, -8.33, 24.75], [3.65, -8.3, 24.59], [2.78, -7.4, 23.32], [0.9, -6.39, 23.16], [3.29, -5.47, 22.77], [1.42, -8.36, 22.59], [0.56, -7.45, 21.32], [2.73, -7.42, 21.23], [1.07, -5.5, 20.71], [3.26, -5.48, 20.64], [2.39, -8.5, 19.22], [0.44, -7.45, 19.17], [3.01, -6.6, 18.93], [1.21, -5.66, 18.4], [5.4, -6.23, 29.21], [-0.6, -4.3, 29.04], [-2.21, -2.37, 28.73], [4.03, -7.23, 28.76], [-0.87, -1.46, 27.34], [5.32, -6.29, 27.1], [-0.35, -3.39, 26.7], [-2.22, -2.4, 26.59], [5.0, -7.35, 25.3], [-0.92, -1.46, 25.17], [-2.56, -3.46, 24.75], [-0.39, -3.42, 24.59], [-1.27, -2.52, 23.32], [4.94, -7.37, 23.16], [-0.74, -0.59, 22.76], [-2.6, -3.5, 22.61], [-3.47, -2.6, 21.38], [-1.28, -2.55, 21.21], [5.15, -6.48, 20.8], [-0.76, -0.63, 20.57], [-1.45, -3.64, 17.91], [-3.52, -2.55, 19.39], [-1.21, -1.65, 18.8], [5.09, -6.42, 18.54], [1.36, -1.35, 29.21], [3.44, -5.28, 29.04], [1.84, -3.35, 28.73], [-0.01, -2.35, 28.76], [3.18, -2.43, 27.34], [1.27, -1.42, 27.1], [3.7, -4.37, 26.7], [1.82, -3.38, 26.59], [0.96, -2.47, 25.3], [3.13, -2.43, 25.17], [1.49, -4.43, 24.75], [3.65, -4.4, 24.59], [2.78, -3.5, 23.32], [0.9, -2.49, 23.16], [-4.78, -7.41, 22.74], [1.41, -4.45, 22.57], [0.55, -3.54, 21.23], [2.72, -3.53, 21.24], [1.11, -1.64, 20.66], [-4.81, -7.36, 20.55], [2.42, -4.63, 19.25], [0.53, -3.64, 18.93], [2.98, -2.74, 19.0], [1.25, -1.55, 18.37], [-2.69, -4.28, 29.21], [-0.6, -8.2, 29.04], [-2.21, -6.28, 28.73], [-4.06, -5.27, 28.76], [-0.87, -5.36, 27.34], [-2.77, -4.34, 27.1], [-0.35, -7.29, 26.7], [-2.22, -6.31, 26.59], [-3.09, -5.4, 25.3], [-0.92, -5.36, 25.17], [-2.56, -7.36, 24.75], [-0.39, -7.33, 24.59], [-1.27, -6.42, 23.32], [-3.15, -5.42, 23.16], [-0.73, -4.5, 22.73], [-2.61, -7.37, 22.58], [-3.47, -6.45, 21.29], [-1.3, -6.43, 21.15], [-2.91, -4.55, 20.75], [-0.79, -4.46, 20.49], [-1.67, -7.53, 19.27], [-3.45, -6.5, 19.03], [-1.15, -5.51, 18.77], [-2.89, -4.35, 18.67]], "largest_force_eV_per_A": 0.066}, "notes_on_the_results": {"warnings": ["The joined cell has rearranged, moving an atom of B in NiB by 1.4 Å, and another search could end elsewhere.", "The crystals have begun to react or mix, and the values include that. These atoms have lost at least half of their shortest bonds to their own crystal, and are bonded to the other: 1 B of NiB (from B to Zr)."]}, "run_times": ["structure search with the learned potential PET-MAD and D3 (194 atoms): 282 s on 16 vCPUs (AMD EPYC).", "r²SCAN+rVV10 relaxation of a slab in our DFT code, 3 runs (50 to 194 atoms): 154 to 1,015 s each on 16 vCPUs (Intel Xeon).", "r²SCAN+rVV10 single point of a slab in our DFT code, 3 runs (50 to 194 atoms): 83 to 600 s each on 16 vCPUs (Intel Xeon)."]}